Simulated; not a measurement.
{"formula": "Cu(O2)F3", "space_group": "P2/m", "property": "electric field gradients and quadrupole couplings", "method": {"name": "r²SCAN+rVV10", "program": "dft", "known_error": "In our tests on 74 crystals, none a known magnet or with a U, 83 quadrupole couplings lay typically 10% from the measured ones, but small ones can be far off, and in four salts with nearly degenerate d orbitals Fe's Mössbauer splittings were mostly 1.6 to 3 times too large."}, "notes": ["The gradients are for atoms at rest. Vzz is the tensor's principal value of largest size. A coupling is the size of eQVzz/h, for the isotope's tabulated quadrupole moment Q (Stone, IAEA, INDC(NDS)-0833, 2021). A site's number counts its element's sites in the structure's order.", "The gradients are those of the magnetic state, whose order, uneven filling of the orbitals or slight distortion can give a site a gradient or an asymmetry that the structure's symmetry forbids. Where it makes a site's atoms differ, the largest is given. An NQR line leaves out the hyperfine field of that order, which would split it.", "The remaining notes are on the crystal's structure and ground state.", "Without a U, the gap in r²SCAN+rVV10 of a compound with moments on an open d shell can be several times too narrow.", "r²SCAN+rVV10 can choose the wrong magnetic order, or give one to a crystal that really has none."], "structure": {"cell": {"a": 3.765, "b": 2.898, "c": 6.65, "beta": 96.1}, "sites": [["Cu", "1a", 0, 0, 0], ["O", "2m", 0.3454, 0, 0.5116], ["F", "1d", 0.5, 0, 0], ["F", "2n", 0.0374, 0.5, 0.1875]], "relaxed_in": "r²SCAN+rVV10", "starting_structure": "a calculated one from the Alexandria database"}, "values": {"sites": {"Cu": {"Vzz_1e21_V_per_m2": 1.6, "asymmetry": 0.65, "Vzz_axis": "along a (towards a neighbouring F)", "isotope": "63Cu", "quadrupole_coupling_size_MHz": 8.51, "highest_NQR_line_MHz": 4.54}, "O": {"Vzz_1e21_V_per_m2": 12.6, "asymmetry": 0.21, "isotope": "17O", "quadrupole_coupling_size_MHz": 7.81, "highest_NQR_line_MHz": 2.32}, "F1": {"Vzz_1e21_V_per_m2": 23.8, "asymmetry": 0.05}, "F2": {"Vzz_1e21_V_per_m2": -13.6, "asymmetry": 0.61}}}, "ground_state": {"method": "r²SCAN+rVV10", "program": "dft", "energy_above_hull_meV_per_atom": 26, "magnetic_order": "antiferromagnetic"}, "notes_on_the_results": {"notes": ["By Löwdin's projections, Cu's d orbitals hold 8.82 electrons, and dxy + dx²−y² − (dxz + dyz)/2 − dz² is +0.03, with z along the axis of Vzz. These counts move charge from anions to cations, so they compare only between sites with like neighbours, and to about 0.03 electron. A positive imbalance makes Vzz more positive, but uneven p orbitals, which aren't counted, often outweigh it.", "The remaining notes are on the crystal's structure and ground state.", "The crystal's relaxation began in space group P-1 with 6 atoms in the primitive cell, and ended within 0.03 Å of the higher symmetry of space group P2/m."]}, "run_times": {"this_property": ["r²SCAN+rVV10 single point with electric field gradients (12 atoms, 720 k-points, spin-polarised): 62 s on 16 vCPUs (AMD EPYC).", "r²SCAN+rVV10 single point (12 atoms, 720 k-points, spin-polarised): 82 s on 16 vCPUs (AMD EPYC).", "Together these used 38 vCPU-minutes."]}}